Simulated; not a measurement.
{"conductor": "Cu (fcc)", "grain_boundary": "asymmetric 35.4° boundary (1 -4 1)/(-11 -4 5) (Σ27)", "guest": "C", "series": ["One C atom in each repeat of the asymmetric 35.4° boundary (1 -4 1)/(-11 -4 5) (Σ27) of Cu (fcc)"], "method_of_the_energies": "Plane-wave PAW DFT in our DFT code, at 0 K, without vibrations or spin–orbit coupling. The periodic cell has 230 atoms, and two boundaries about 16 Å apart, which an inversion makes alike. r²SCAN relaxed its atoms (to 0.015 eV/Å, on a coarser mesh, and without the program's test for saddles) and its third vector. The energies are single points on a mesh of 24 k-points in the whole zone, in a single layer along the normal, with a Gaussian smearing of 0.15 eV extrapolated to none, and with the search for lower electronic states on. Those in PBEsol and RPBE are on r²SCAN's structures, scaled evenly to each method's own bulk volume. The plane waves fade out smoothly around 540 eV in r²SCAN, 510 eV in PBEsol and 510 eV in RPBE. The segregation energy is the cost of moving the guest to the boundary from the perfect crystal, so a negative one favours the boundary. In the perfect crystal the guest has the lowest of 2 forms that r²SCAN relaxed, in holes that a learned potential proposed or in an atom's place. That cell is fixed, and has 144 sites and 78 k-points. Any of the host's atoms that are gained or lost count at the bulk's energy. The clean boundary has the same cutoffs and k-points.", "method_of_the_resistance": "Landauer transmission at zero bias between two semi-infinite perfect crystals, from plane-wave PAW DFT in our DFT code, in r²SCAN, PBEsol and LAK (the meta-GGA of Lebeda, Aschebrock and Kümmel), all on one structure. The junction's potential comes from a slab of 332 atoms, with about 15 Å or more of each crystal, k-points that span 38 Å or more, a Gaussian smearing of 0.1 eV and no search for lower electronic states. Each crystal's potential comes from a bulk run of its own. The plane waves fade out smoothly around 540 eV in r²SCAN, 510 eV in PBEsol and 570 eV in LAK. The conductance per area, G, is averaged over the electrons' energies at 300 K, with the atoms at rest, and is summed over 72 inequivalent k-points in r²SCAN, on a fixed mesh of 14×10. With G₁ and G₂ the perfect crystals' ballistic conductances, the specific resistance is 1/G − (1/G₁ + 1/G₂)/2, a formula that takes the arriving electrons' directions to be randomised. 1 fΩ m² is 10⁻¹⁵ Ω m². The junction is one boundary of the periodic cell, cut midway to the next on each side, and not relaxed again. The program's second, refined self-consistent run was left out.", "structure_found_by": "The clean boundary is the lowest that r²SCAN relaxed after a search on learned potentials. The learned potential PET-MAD relaxed one C atom in each of 158 of the boundary's holes, which gave 65 unlike sites that lie within 4 Å of its plane and beside a disturbed atom. This series takes that potential's three lowest, and others spread evenly over its ranks. This one was number 47 from the lowest, and r²SCAN relaxed it, with no annealing. The guests repeat with the cell.", "tests": "For three lone O and C atoms at such boundaries in Ru and Cu, finer meshes at the boundary changed the segregation energy by at most 0.025 eV (2.5%). A finer sum over k-points, with 15 Å of each crystal in place of 11, changed the added resistance by at most 3% of itself. Thicker grains weren't tested with a guest. Without one, grains about 1.7 times as thick changed the resistance by 7% in MoSi2, by 4% in Cu and by under 2% in seven other conductors. On 15 ordered grain boundaries in 11 conductors, 25 Å of each crystal in the slab changed the resistance by at most 0.5%. As a second code, SIESTA with TBtrans repeated 21 of our smaller general boundaries and faults in PBEsol, on the same structures and by the same formula. Of those, 9 had guests, and all were drawn at random. Our DFT code's whole resistance differed from SIESTA's by a median 0.9%, and by at most 19%.", "lab_check": "We found no usable measurement of what a known amount of an impurity adds to a boundary's resistance. On elemental metals' clean boundaries this method missed its lab check, as in earlier studies, since real polycrystals resisted up to several times as much. These energies haven't been compared with measurements.", "geometry": {"chosen": "At random, from the boundaries with unlike planes on the two sides that fit a small periodic cell, are turned by over 15° and lie over 10° from a symmetric one, leaving out those near Σ3 to Σ11. It stands for a general boundary, but isn't a draw from a real film's.", "lower grain": {"plane": "(1 -4 1)", "along_x": "[1 0 -1]"}, "upper grain": {"plane": "(-11 -4 5)", "along_x": "[1 -4 -1]"}, "disorientation_deg": 35.4, "that_smallest_equivalent_rotation's_axis_from_the_boundary's_normal_deg": 18, "sigma": 27, "largest_strain_of_either_grain_in_the_plane_percent": 0.0, "r²SCAN_lattice_constants_A": [3.576, 3.576, 3.576]}, "guests_per_nm2": 1.23, "segregation_energy_eV": {"r²SCAN": -0.32, "PBEsol": -0.31, "RPBE": -0.13}, "resistance": {"r²SCAN": {"specific_resistance_fOhm_m2": 0.276, "conductance_per_fOhm_m2": 0.8617, "perfect_crystal's_ballistic_conductance_per_fOhm_m2": 1.13, "percent_of_channels_reflected": 23.8, "percent_that_must_reflect_for_want_of_a_channel_at_the_same_wavevector_of_this_cell": 3.0, "change_in_the_resistance_on_every_other_k_point_percent": -0.8}, "PBEsol": {"specific_resistance_fOhm_m2": 0.273, "conductance_per_fOhm_m2": 0.8655, "perfect_crystal's_ballistic_conductance_per_fOhm_m2": 1.13, "percent_of_channels_reflected": 23.6, "percent_that_must_reflect_for_want_of_a_channel_at_the_same_wavevector_of_this_cell": 3.0, "change_in_the_resistance_on_every_other_k_point_percent": -1.1}, "LAK": {"specific_resistance_fOhm_m2": 0.285, "conductance_per_fOhm_m2": 0.8541, "perfect_crystal's_ballistic_conductance_per_fOhm_m2": 1.13, "percent_of_channels_reflected": 24.3, "percent_that_must_reflect_for_want_of_a_channel_at_the_same_wavevector_of_this_cell": 3.0, "change_in_the_resistance_on_every_other_k_point_percent": -0.9}}, "its_range_across_methods_as_percent_of_their_mean": 4.2, "resistivity_that_one_such_boundary_across_a_line_every_10_nm_would_add_uOhm_cm": {"r²SCAN": 2.76, "PBEsol": 2.73, "LAK": 2.85}, "the_clean_boundary": {"r²SCAN_energy_J_m2": 1.03, "specific_resistance_fOhm_m2": {"r²SCAN": 0.167, "PBEsol": 0.168, "LAK": 0.171}}, "added_resistance": {"fOhm_m2": {"r²SCAN": 0.109, "PBEsol": 0.105, "LAK": 0.114}, "as_percent_of_the_clean": {"r²SCAN": 65.4, "PBEsol": 62.9, "LAK": 66.3}, "agreement": "Every method has the resistance rise.", "fOhm_m2_on_every_other_k_point": {"r²SCAN": 0.108, "PBEsol": 0.104, "LAK": 0.112}}, "the_boundary": {"about": "In r²SCAN, against the perfect crystal with as many atoms. An atom is disturbed if its dozen or so nearest neighbours lie, as a root mean square, over 0.25 Å from their places on either side. Those counts, the distances and the holes are of the host's atoms alone. A guest's neighbours reach to 1.25 times its shortest bond to another element, allowing for the atoms' sizes.", "guests": [{"height_over_the_boundary's_plane_A": -0.8, "neighbours_A": [["Cu", 1.96], ["Cu", 1.97], ["Cu", 2.0], ["Cu", 2.04], ["Cu", 2.05], ["Cu", 2.12]], "Voronoi_volume_A3": 8.8, "Bader_charge_e": -0.93}], "the_guest_in_the_bulk": {"sort": "an added atom", "neighbours_A": [["Cu", 1.9], ["Cu", 1.91], ["Cu", 1.91], ["Cu", 1.91], ["Cu", 1.91], ["Cu", 1.91]], "Voronoi_volume_A3": 6.9, "Bader_charge_e": -1.01}, "farthest_that_a_host_atom_moved_A": 1.08, "with_the_guests": {"repeat's_area_A2": 81.4, "excess_volume_A3_per_A2": 0.38, "disturbed_atoms_per_nm2": 39.3, "thickness_of_their_layer_A": 5.3, "change_in_pairs_within_3.05_A_per_nm2": {"Cu–Cu": -22.1}, "shortest_distances_A": {"Cu–Cu": {"here": 2.29, "in_the_bulk": 2.53}}, "roomiest_hole's_distance_to_its_atoms_A": {"here": 2.04, "in_the_bulk": 1.79}}, "clean": {"repeat's_area_A2": 81.4, "excess_volume_A3_per_A2": 0.3, "disturbed_atoms_per_nm2": 46.7, "thickness_of_their_layer_A": 6.3, "change_in_pairs_within_3.05_A_per_nm2": {"Cu–Cu": -11.1}, "shortest_distances_A": {"Cu–Cu": {"here": 2.29, "in_the_bulk": 2.53}}, "roomiest_hole's_distance_to_its_atoms_A": {"here": 1.98, "in_the_bulk": 1.79}}}, "structure": {"repeat_in_the_plane_A": [[7.5851, 0.0, 0.0], [2.5284, 10.727, 0.0]], "lower_crystal": {"fills_the_heights_below_A": -0.211, "vectors_A": [[-2.5284, 0.0, 0.0], [0.0, -10.727, 0.0], [1.2642, -4.1716, 0.4214]], "atoms_A": [["Cu", 3.793, 10.727, 0.0]]}, "atoms_between_A": [["Cu", 6.303, 0.002, -0.004], ["Cu", 3.793, 0.0, 0.0], ["Cu", 1.282, -0.002, 0.004], ["Cu", 2.534, 6.55, 0.417], ["Cu", 5.079, 6.558, 0.419], ["Cu", 7.597, 6.556, 0.43], ["Cu", 3.76, 2.379, 0.835], ["Cu", 1.261, 2.394, 0.854], ["Cu", 6.299, 2.39, 0.858], ["Cu", 2.534, 8.917, 1.244], ["Cu", 5.098, 8.943, 1.289], ["Cu", 7.598, 8.936, 1.296], ["Cu", 3.779, 4.751, 1.67], ["Cu", 6.312, 4.77, 1.686], ["Cu", 1.259, 4.767, 1.691], ["Cu", 7.611, 0.587, 2.045], ["Cu", 5.034, 0.578, 2.077], ["Cu", 2.537, 0.596, 2.126], ["Cu", 3.843, 7.117, 2.489], ["Cu", 8.847, 7.126, 2.548], ["Cu", 6.37, 7.16, 2.562], ["Cu", 4.97, 2.962, 2.949], ["Cu", 7.578, 3.026, 2.976], ["Cu", 2.48, 2.964, 3.025], ["Cu", 3.778, 9.531, 3.312], ["Cu", 8.872, 9.524, 3.392], ["Cu", 6.392, 9.534, 3.523], ["Cu", 5.069, 5.313, 3.778], ["Cu", 2.557, 5.289, 3.779], ["Cu", 7.565, 5.337, 3.835], ["Cu", 6.391, 1.2, 4.0], ["Cu", 1.233, 1.187, 4.25], ["Cu", 3.738, 1.195, 4.265], ["Cu", 2.61, 7.743, 4.482], ["Cu", 5.151, 7.644, 4.633], ["Cu", 7.647, 7.745, 4.829], ["Cu", 6.117, 3.504, 5.04], ["Cu", 3.585, 3.484, 5.271], ["Cu", 1.074, 3.48, 5.317], ["C", 6.78, 10.36, 5.347], ["Cu", 4.792, 9.877, 5.444], ["Cu", 2.421, 10.244, 5.577], ["Cu", 8.955, 5.888, 5.765], ["Cu", 3.932, 6.003, 5.81], ["Cu", 6.44, 5.815, 6.05], ["Cu", 5.407, 1.258, 6.069], ["Cu", 7.954, 9.446, 6.628], ["Cu", 1.28, 1.384, 6.752], ["Cu", 2.6, 7.987, 6.772], ["Cu", 3.461, 0.272, 7.072], ["Cu", 6.934, 2.853, 7.15], ["Cu", 5.734, 8.211, 7.194], ["Cu", 4.832, 4.212, 7.249], ["Cu", 7.992, 7.147, 7.566], ["Cu", 2.657, 5.562, 7.69], ["Cu", 3.863, 9.837, 7.799], ["Cu", 2.562, 3.165, 7.946], ["Cu", 6.817, 0.473, 7.946], ["Cu", 8.041, 4.718, 8.202], ["Cu", 4.741, 1.963, 8.258], ["Cu", 5.944, 6.076, 8.494], ["Cu", 3.9, 7.437, 8.729], ["Cu", 9.32, 8.875, 8.843], ["Cu", 7.244, 10.233, 8.985], ["Cu", 2.563, 0.939, 9.141], ["Cu", 8.109, 2.28, 9.186], ["Cu", 6.048, 3.69, 9.39], ["Cu", 3.944, 5.001, 9.563], ["Cu", 1.727, 6.497, 9.68], ["Cu", 7.18, 7.874, 9.76], ["Cu", 5.128, 9.244, 9.879], ["Cu", 3.022, 10.633, 10.08], ["Cu", 6.008, 1.292, 10.249], ["Cu", 1.756, 4.077, 10.364], ["Cu", 3.851, 2.69, 10.384], ["Cu", 7.244, 5.475, 10.596], ["Cu", 5.139, 6.846, 10.793], ["Cu", 3.03, 8.253, 10.929], ["Cu", 8.492, 9.632, 11.075], ["Cu", 3.856, 0.302, 11.2], ["Cu", 1.741, 1.706, 11.355], ["Cu", 7.263, 3.083, 11.477], ["Cu", 5.158, 4.456, 11.641], ["Cu", 3.019, 5.852, 11.738], ["Cu", 8.484, 7.261, 11.892], ["Cu", 6.375, 8.645, 12.029], ["Cu", 4.286, 10.034, 12.175], ["Cu", 7.238, 0.691, 12.342], ["Cu", 5.133, 2.084, 12.469], ["Cu", 3.008, 3.486, 12.583], ["Cu", 8.502, 4.864, 12.703], ["Cu", 6.4, 6.253, 12.881], ["Cu", 4.283, 7.643, 13.026], ["Cu", 2.177, 9.036, 13.169], ["Cu", 7.646, 10.428, 13.309], ["Cu", 3.016, 1.097, 13.446], ["Cu", 0.91, 2.484, 13.599], ["Cu", 6.403, 3.868, 13.733], ["Cu", 4.284, 5.26, 13.857], ["Cu", 2.171, 6.649, 13.99], ["Cu", 7.649, 8.045, 14.141], ["Cu", 5.542, 9.433, 14.288], ["Cu", 0.914, 0.095, 14.436], ["Cu", 6.389, 1.486, 14.578], ["Cu", 4.28, 2.879, 14.702], ["Cu", 2.171, 4.268, 14.835], ["Cu", 7.658, 5.654, 14.981], ["Cu", 5.547, 7.045, 15.126], ["Cu", 3.437, 8.436, 15.271], ["Cu", 8.916, 9.83, 15.413], ["Cu", 4.277, 0.494, 15.557], ["Cu", 2.173, 1.884, 15.697], ["Cu", 7.654, 3.272, 15.844], ["Cu", 5.547, 4.662, 15.971], ["Cu", 3.435, 6.051, 16.102], ["Cu", 8.914, 7.444, 16.246], ["Cu", 6.808, 8.834, 16.394]], "upper_crystal": {"fills_the_heights_above_A": 16.465, "vectors_A": [[7.5851, 0.0, 0.0], [2.5284, 10.727, 0.0], [-2.107, 1.3905, 0.1405]], "atoms_A": [["Cu", 4.279, -1.893, 16.394]]}}, "run_times": ["relaxations of the guest in the boundary's holes, on the learned potential PET-MAD (230 atoms): 795 s on 32 vCPUs (Intel Xeon).", "r²SCAN relaxation of the boundary with its guest, in our DFT code (230 atoms): 18 s on one H200.", "r²SCAN single points of the grains' perfect crystals, in our DFT code, 2 runs (1 atoms): 10 to 14 s each on one H200.", "r²SCAN relaxation of the clean boundary, in our DFT code (228 atoms): 11 s on one H200.", "relaxations of the guest in the perfect crystal's holes, on the learned potential PET-MAD (145 atoms): 98 s on 32 vCPUs (AMD EPYC).", "r²SCAN relaxation of the guest in the perfect crystal, in our DFT code, 2 runs (144 to 145 atoms): 13 to 19 s each on one H200.", "r²SCAN single point of the perfect supercell, in our DFT code (144 atoms): 45 s on 16 vCPUs (AMD EPYC).", "r²SCAN single point of the guest in the perfect crystal, in our DFT code (145 atoms): 86 s on one H200.", "r²SCAN single point of the perfect supercell, in our DFT code (144 atoms): 127 s on one H200.", "PBEsol relaxation of the bulk, in our DFT code (1 atoms): 6 s on 16 vCPUs (AMD EPYC).", "PBEsol single point of the guest in the perfect crystal, in our DFT code (145 atoms): 51 s on one H200.", "PBEsol single point of the perfect supercell, in our DFT code (144 atoms): 35 s on one H200.", "RPBE relaxation of the bulk, in our DFT code (1 atoms): 6 s on 16 vCPUs (AMD EPYC).", "RPBE single point of the guest in the perfect crystal, in our DFT code (145 atoms): 93 s on one H200.", "RPBE single point of the perfect supercell, in our DFT code (144 atoms): 41 s on one H200.", "r²SCAN single point of the bicrystal with its guests, in our DFT code (230 atoms): 75 s on one H200.", "PBEsol single point of the bicrystal with its guests, in our DFT code (230 atoms): 43 s on one H200.", "PBEsol single points of the grains' perfect crystals, in our DFT code (1 atoms): 10 s on one H200.", "RPBE single point of the bicrystal with its guests, in our DFT code (230 atoms): 85 s on one H200.", "RPBE single points of the grains' perfect crystals, in our DFT code (1 atoms): 10 s on one H200.", "r²SCAN single point of the bicrystal, in our DFT code (228 atoms): 74 s on one H200.", "PBEsol single point of the bicrystal, in our DFT code (228 atoms): 44 s on one H200.", "RPBE single point of the bicrystal, in our DFT code (228 atoms): 41 s on one H200.", "r²SCAN transmission in our DFT code, 2 runs (331 to 332 atoms): 204 to 248 s each on one H200.", "PBEsol transmission in our DFT code, 2 runs (331 to 332 atoms): 165 to 171 s each on one H200.", "LAK transmission in our DFT code, 2 runs (331 to 332 atoms): 230 to 238 s each on one H200.", "r²SCAN relaxation of the boundary with its guests taken out again, in our DFT code (228 atoms): 24 s on one H200."]}